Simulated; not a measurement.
{"formula": "Rb2LaHgF8", "space_group": "P-1", "property": "relaxed structure and formation energy", "method": {"name": "r²SCAN", "program": "dft", "known_error": "On oxides and halides in our tests, it missed measured formation enthalpies by 0.07 eV per atom and volumes by 1% on average. Its competing phases and elements may have used any of our builds. Put on one zero, their energies agreed within 0.13 meV per atom in nine of ten, but about one magnetic run in fifty ended in another state."}, "notes": ["A learned potential took the relaxation's first steps, and DFT finished it. No distortion of lower symmetry was looked for, except any that an order of spins or orbitals brings, so the crystal may be unstable against one.", "The values with spin–orbit coupling rest on a further run, with no atom moved and the spins started along c. All the others leave it out.", "The hull is built from a list of measured and predicted phases of these elements, in the same method. Most of those were relaxed by a learned potential and then loosely by DFT, which in a few left the potential's cell as it was.", "A label such as F1 counts that element's sites, in the structure's order.", "Our list of phases has no other structure of this formula, so none was compared.", "r²SCAN can choose the wrong magnetic order, or give one to a crystal that really has none."], "caution": "Some of these results are doubtful; see the notes after them.", "structure": {"cell": {"a": 4.104, "b": 6.494, "c": 8.143, "alpha": 86, "beta": 89.49, "gamma": 86.58}, "sites": [["Rb", "2i", 0.4996, 0.5009, 0.7438], ["La", "1a", 0, 0, 0], ["Hg", "1b", 0, 0, 0.5], ["F", "2i", 0.0291, 0.2251, 0.7661], ["F", "2i", 0.0413, 0.1796, 0.2749], ["F", "2i", 0.4146, 0.8084, 0.4828], ["F", "2i", 0.4966, 0.2047, 0.0222]], "relaxed_in": "r²SCAN", "before_relaxation": {"source": "a calculated one from the Alexandria database", "space_group": "P-1", "cell": {"a": 4.153, "b": 6.568, "c": 8.36, "alpha": 85.36, "beta": 89.15, "gamma": 86.5}, "sites": [["Rb", "2i", 0.4983, 0.4993, 0.7477], ["La", "1a", 0, 0, 0], ["Hg", "1b", 0, 0, 0.5], ["F", "2i", 0.0264, 0.2272, 0.7759], ["F", "2i", 0.0431, 0.1784, 0.2755], ["F", "2i", 0.4132, 0.8039, 0.481], ["F", "2i", 0.4991, 0.201, 0.0277]]}}, "values": {"formation_energy_eV_per_atom": -2.906, "energy_above_hull_meV_per_atom": 59, "cohesive_energy_eV_per_atom": 3.98, "band_gap_eV": 0.93, "gap_is_direct": false, "least_direct_gap_eV": 1.28, "density_g_per_cm3": 5.09, "volume_Å3_per_atom": 18.01, "magnetic_order": "ferromagnetic", "kind_of_order_is_decided_in_this_method": false, "net_moment_μB_per_formula_unit": 1.0, "formation_energy_with_spin_orbit_eV_per_atom": -2.91, "band_gap_with_spin_orbit_eV": 0.88, "dimensions_of_bonding": 3, "is_polar": false, "nearest_neighbours_Å": {"Hg–F": 2.06, "La–F": 2.33, "Rb–F": 2.71}, "neighbours": {"Rb": "8 F at 2.71 to 2.94 Å [distorted RbF₈ cube]", "La": "8 F at 2.33 to 2.61 Å [LaF₈ cube]", "Hg": "8 F (4 at 2.06 to 2.11 and 4 at 2.70 to 2.78 Å) [HgF₄ square, angles 81 to 99°]", "F1": "1 La at 2.33 Å, 1 Hg at 2.70 Å and 2 Rb at 2.71 and 2.73 Å", "F2": "1 Hg at 2.11 Å, 1 La at 2.61 Å and 2 Rb at 2.88 and 2.94 Å", "F3": "2 Hg at 2.06 and 2.78 Å and 2 Rb at 2.82 and 2.83 Å", "F4": "2 La at 2.40 and 2.51 Å (113° apart) and 2 Rb at 2.79 and 2.87 Å"}, "shortest_distances_of_other_pairs_Å": {"Rb–Rb": 3.97}, "lowest_mixture_of_other_formulas": [{"formula": "RbHgF4", "space_group": "C2/c", "share_of_atoms": 0.5, "formation_energy_eV_per_atom": -1.924, "structure_is_from": "Alexandria"}, {"formula": "RbLaF4", "space_group": "Pnma", "share_of_atoms": 0.5, "formation_energy_eV_per_atom": -4.007, "structure_is_from": "the Materials Project"}], "energy_above_that_mixture_meV_per_atom": 59}, "notes_on_the_results": {"notes": ["The lowest orders that were compared lie within 1 meV per magnetic atom of each other, so in this method the crystal would order only below about 10 K, if at all, unless other pairs of spins couple more strongly.", "Through its 8 F, La shares edges with 2 La and 2 Hg. Through its 8 F, Hg shares edges with 2 La and 2 Hg. That count leaves out Rb.", "The formation energy is relative to bcc Rb, double hcp La, solid Hg and F₂ molecules.", "The magnetic order is undecided, since the lowest states are too close to rank with confidence.", "The band gap runs from the top of the valence bands at the zone-boundary point k = (0, 0, 0.5) in the majority spin to the bottom of the conduction bands at the zone-boundary point k = (0.5, 0.5, 0) in the other. The least direct gap within one spin lies at the zone-boundary point k = (0.5, 0.5, 0). Here k is in the reciprocal axes of the conventional cell.", "At its size, the gap in r²SCAN is typically 20 to 40% too narrow, by our tests, and can be under half the real one."]}, "run_times": {"relaxation_and_ground_state": ["The learned potential PET-MAD, first guess at the structure, which DFT may not use (12 atoms): 13 s on 4 vCPUs (AMD EPYC).", "r²SCAN single point, 2 runs (12 atoms): 18 s (60 k-points, light settings) and 21 s (48 k-points, spin-polarised) on 4 vCPUs (Intel Xeon).", "r²SCAN single point, 13 runs (spin-polarised): from 9 s (12 atoms, 60 k-points, light settings) to 42 s (12 atoms, 240 k-points) on 16 vCPUs, summing to 3.6 min.", "r²SCAN relaxation (12 atoms, 84 k-points, spin-polarised, 7 steps): 24 s on 16 vCPUs (Intel Xeon).", "r²SCAN single point with band energies, 3 runs (12 atoms, spin-polarised): from 13 s (60 k-points, bands at 18 k-points) to 50 s (216 k-points, bands at 59 k-points) on 16 vCPUs (Intel Xeon), summing to 1.7 min.", "r²SCAN+SOC single point with band energies (12 atoms, 60 k-points, bands at 18 k-points): 36 s on 16 vCPUs (Intel Xeon).", "Together these used 1.7 vCPU-hours."]}}